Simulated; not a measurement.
{"formula": "AgAuSe", "space_group": "P2_1", "property": "phonon spectrum", "method": {"name": "harmonic phonons by finite displacements in r²SCAN+rVV10", "program": "The DFT code for the forces and phonopy 4.13 for the interpolation, with our own scripts for the force constants and sums", "known_error": "In our tests on crystals that r²SCAN makes metals without moments, the entropy at 298 K was typically 2% from the measured one and at worst 13% too low (13 crystals), the highest optical frequency at Γ, without any longitudinal shift, typically 4% and at worst 14% (14), and the zone's boundary wasn't tested."}, "notes": ["The force constants are from frozen waves at 8 distinct wavevectors, on a superlattice that is at least 8 Å across. The softest waves were calculated again with more k-points.", "The electrons are smeared by 0.15 eV, which weakens any anomaly that comes from the Fermi surface.", "On a superlattice under 10 Å across the displacements may be off by 5% or more, since it has few of the long waves on which they rest.", "The sums over the modes are given whether or not the crystal survives to each temperature, and leave out anharmonicity, thermal expansion and the electrons' part.", "The k-points can move a metal's low modes far: in our tests a denser mesh raised one by half in one metal, and made a large imaginary one real in another.", "An instability that the Fermi surface causes between the calculated wavevectors could be missed, as could a weak one to a uniform strain.", "The Debye temperature is that of a Debye spectrum with the same mean frequency, and can lie far from the usual one, which rests on the sound waves.", "The dispersion's lines are in the reciprocal axes of the conventional cell, and run from Γ up to the wave that doubles the primitive cell. A point with * is interpolated, which is least sure for the lowest branches, and can make a real mode imaginary. On a superlattice under 10 Å across, a low mode with * can be off by half or more, as one was in our test of HfVGe.", "Wavevectors q are in the reciprocal axes of the conventional cell.", "The values leave out spin–orbit coupling.", "The remaining notes are on the crystal's structure and ground state.", "r²SCAN+rVV10 puts Cu's and Ag's filled d levels too high, so such a compound's gap is typically 0.6 to 1.1 eV too narrow, and can close."], "caution": "Some of these results are doubtful; see the notes after them.", "values": {"has_imaginary_modes": false, "highest_frequency_cm-1": 237, "optical_frequencies_at_gamma_cm-1": [34, 39, 44, 66, 85, 88, 110, 120, 127, 134, 156, 188, 197, 198, 224], "frequencies_at_zone_boundary_cm-1": {"q = (0, 0, 1/2)": [20, 30, 38, 41, 55, 61, 70, 80, 92, 96, 108, 115, 143, 176, 179, 192, 202, 229], "q = (1/2, 0, 0)": [22, 25, 37, 40, 44, 57, 66, 91, 94, 105, 116, 126, 135, 145, 190, 198, 204, 237], "q = (0, 1/2, 0)": [27, 27, 38, 38, 58, 58, 76, 76, 87, 87, 113, 113, 163, 163, 178, 178, 221, 221], "q = (1/2, 0, 1/2)": [28, 39, 43, 44, 52, 61, 69, 75, 86, 90, 108, 116, 149, 179, 180, 185, 212, 225], "q = (0, 1/2, 1/2)": [29, 29, 44, 44, 53, 53, 66, 66, 94, 94, 111, 111, 160, 160, 185, 185, 214, 214], "q = (1/2, 1/2, 1/2)": [32, 32, 54, 54, 66, 66, 70, 70, 93, 93, 108, 108, 149, 149, 189, 189, 223, 223], "q = (1/2, 1/2, 0)": [36, 36, 40, 40, 60, 60, 68, 68, 86, 86, 111, 111, 165, 165, 182, 182, 220, 220]}, "dispersion_cm-1": {"(ζ, 0, 0)": {"ζ = 0": [0, 0, 0, 34, 39, 44, 66, 85, 88, 110, 120, 127, 134, 156, 188, 197, 198, 224], "ζ = 1/8*": [7, 10, 18, 36, 40, 44, 66, 85, 89, 109, 119, 126, 134, 155, 188, 197, 198, 226], "ζ = 1/4*": [15, 18, 30, 38, 44, 46, 66, 87, 91, 107, 118, 126, 134, 151, 188, 197, 201, 231], "ζ = 3/8*": [20, 23, 36, 39, 44, 54, 66, 90, 93, 105, 117, 126, 134, 147, 190, 197, 203, 235], "ζ = 1/2": [22, 25, 37, 40, 44, 57, 66, 91, 94, 105, 116, 126, 135, 145, 190, 198, 204, 237]}, "(0, ζ, 0)": {"ζ = 0": [0, 0, 0, 34, 39, 44, 66, 85, 88, 110, 120, 127, 134, 156, 188, 197, 198, 224], "ζ = 1/8*": [7, 14, 21, 36, 40, 43, 65, 85, 87, 109, 115, 125, 139, 158, 187, 190, 205, 224], "ζ = 1/4*": [14, 26, 34, 41, 45, 45, 64, 84, 86, 104, 111, 122, 149, 160, 184, 185, 212, 224], "ζ = 3/8*": [21, 32, 34, 40, 52, 58, 66, 80, 84, 96, 110, 117, 158, 163, 180, 181, 217, 223], "ζ = 1/2": [27, 27, 38, 38, 58, 58, 76, 76, 87, 87, 113, 113, 163, 163, 178, 178, 221, 221]}, "(0, 0, ζ)": {"ζ = 0": [0, 0, 0, 34, 39, 44, 66, 85, 88, 110, 120, 127, 134, 156, 188, 197, 198, 224], "ζ = 1/8*": [7, 15, 22, 36, 38, 45, 65, 83, 90, 107, 119, 126, 134, 160, 186, 196, 199, 225], "ζ = 1/4*": [13, 28, 32, 38, 48, 48, 64, 79, 93, 104, 114, 123, 137, 167, 183, 195, 201, 227], "ζ = 3/8*": [18, 31, 36, 40, 53, 60, 67, 76, 93, 102, 108, 118, 141, 173, 180, 193, 201, 228], "ζ = 1/2": [20, 30, 38, 41, 55, 61, 70, 80, 92, 96, 108, 115, 143, 176, 179, 192, 202, 229]}}, "density_of_states": {"bin_width_cm-1": 20, "percent_of_modes": [1, 14, 16, 11, 11, 11, 3, 6, 6, 10, 6, 5]}, "mean_frequency_cm-1": 107, "mean_frequency_by_element_cm-1": {"Ag": 91, "Au": 82, "Se": 148}, "debye_temperature_of_the_mean_frequency_K": 205, "widest_gap_cm-1": 6, "branch_groups": [{"branches": 12, "range_cm-1": [0, 127], "kinetic_energy_percent": {"Au": 43, "Ag": 41, "Se": 16}}, {"branches": 6, "range_cm-1": [133, 237], "kinetic_energy_percent": {"Se": 68, "Ag": 18, "Au": 15}}], "zero_point_energy_meV_per_atom": 19.9, "vibrational_free_energy_meV_per_atom": {"50 K": 18, "100 K": 9, "200 K": -22, "298 K": -66, "600 K": -242, "1000 K": -537}, "vibrational_entropy_J_per_K_mol_atoms": {"50 K": 10.5, "100 K": 22.2, "200 K": 37.4, "298 K": 46.9, "600 K": 64.1, "1000 K": 76.8}, "isochoric_heat_capacity_J_per_K_mol_atoms": {"50 K": 13.3, "100 K": 19.9, "200 K": 23.4, "298 K": 24.2, "600 K": 24.8, "1000 K": 24.9}, "isochoric_specific_heat_at_298_K_J_per_g_K": 0.189, "mean_on_site_force_constant_N_per_m": {"Ag": 68, "Au": 116, "Se": 119}, "rms_displacement_along_one_axis_at_298_K_Å": {"Ag": 0.158, "Au": 0.136, "Se": 0.133}, "rms_displacement_along_one_axis_at_0_K_Å": {"Ag": 0.05, "Au": 0.04, "Se": 0.046}, "rms_displacement_by_axis_at_298_K_Å": {"Ag": {"a": 0.205, "b": 0.128, "c": 0.122}, "Au": {"a": 0.173, "b": 0.11, "c": 0.117}, "Se": {"a": 0.135, "b": 0.128, "c": 0.139}}}, "structure": {"cell": {"a": 4.4, "b": 5.656, "c": 5.519, "beta": 98.65}, "sites": [["Ag", "2a", 0.0302, 0, 0.4419], ["Au", "2a", 0.0031, 0.8611, 0.9463], ["Se", "2a", 0.3564, 0.653, 0.2759]], "relaxed_in": "r²SCAN+rVV10", "starting_structure": "a calculated one from the Alexandria database"}, "ground_state": {"method": "r²SCAN+rVV10", "program": "dft", "energy_above_hull_meV_per_atom": 59, "magnetic_order": "none"}, "notes_on_the_results": {"notes": ["The zone's boundary is listed only where a wave doubles the cell. The softest mode there has 70% of its kinetic energy on Ag and 26% on Se, and moves the atoms mostly along a. Ag moves furthest.", "It's calculated as a metal, without LO–TO splitting, so if the real crystal has a gap, the top of each band of modes may be too low.", "The remaining notes are on the crystal's structure and ground state.", "Another structure of this formula, one from Alexandria in space group C2/m, lies 37 meV per atom below the crystal."]}, "run_times": {"this_property": ["r²SCAN+rVV10 single point, 101 runs: from 15 s (6 atoms, 720 k-points) to 4.3 min (12 atoms, 840 k-points) on 16 vCPUs, summing to 2.0 h.", "phonopy, phonon spectrum and thermal properties from given force constants (6 atoms): 1 s on 4 vCPUs (AMD EPYC).", "phonopy, phonon density of states from given force constants (6 atoms): 1 s on 4 vCPUs (AMD EPYC).", "phonopy, phonon dispersion from given force constants (6 atoms): 1 s on 4 vCPUs (AMD EPYC).", "Together these used 32 vCPU-hours."]}}